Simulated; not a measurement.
{"material": "Cu₃Au(111) on C-ended W₂C(110) (ζ-Fe₂N structure)", "family": "metal films on conducting carbides and nitrides", "design": {"metal": "Cu3Au(111)", "substrate": "W2C(110):C"}, "interface": "Cu₃Au(111) on C-ended W₂C(110) (ζ-Fe₂N structure)", "metal_structure": "L1₂", "model": "A clean film on a clean face, at 0 K. It is strained to a common cell with at least six of its atoms to a layer, and never to a smaller one or a multiple of that, even where the two lattices match, so it usually meets the face at many different sites. The work of adhesion is the work to part them, or twice the metal's surface energy if that is less. The contact angle follows from it by the Young–Dupré equation.", "method": "r²SCAN+rVV10 with PAW at 450 eV, in the DFT code. The learned potential PET-MAD searched for the face's reconstruction and the film's placing, and DFT relaxed the lowest that it found, with the ceramic's lower half held and the film's outer layers rigid. There is no dipole correction. Each material's crystal and surface energy, and an insulator's band edges, were calculated once beforehand, and aren't among this design's timed runs.", "check_against_measurements": {"summary": "The work of adhesion was compared with published wetting, mostly read at second hand (Samsonov 1980, Xiao 1996, Nicholas 1998, Frage 2002, and others). Nearly all is of liquid drops, whose works were divided by 0.78, the median ratio of the liquids' measured tensions to the calculated surface energies. Only six pairs on these crystals were scored, too few for a verdict. Changes between Ag, Cu, Co and Ni on TiN were 0.89 J/m² off, against 1.68 for predicting none. The one change of substrate was 2.7 J/m² off, against a single doubtful angle for Co on ZrN, so the least change is supported only for a change of metal. On TiN and TiC, Ag, Cu, Co and Sn came out 0.5 to 1.2 J/m² too high. Pairs that reacted in the laboratory or were disputed were left out, though some are allowed here, such as Co on TiC. The angle was not scored, and the height is unchecked. Those six are all on the rock salt structure. Two that were found later, Cu on Mo₂C and Ag on Ti₂SnC, were missed by 0.1 and 0.2 J/m². The second was calculated to wet fully, so its value is just twice silver's surface energy. The other structures are unchecked, as are films of Sb, Bi and compounds.", "properties": {"work of adhesion": {"bar": "missed, with an error in a change of 1.30 J/m² where at most 0.45 was allowed, on 4 independent changes where 8 were needed", "least_change_taken_as_resolved": "1.5 J/m²"}}}, "warnings": ["This face's ending names its highest atoms, or an ionic crystal's highest cation, which needn't make up its whole outer plane.", "The film is perfectly ordered, and none of its elements is let gather at a face. Its contact angle is only formal."], "work_of_adhesion_J_per_m2": 2.52, "work_to_part_J_per_m2": 2.52, "work_to_part_before_sides_relax_J_per_m2": 2.99, "work_to_part_by_PET_MAD_J_per_m2": 1.99, "given_back_as_sides_relax_J_per_m2": {"film": 0.28, "ceramic": 0.19}, "contact_angle_degrees": 57, "metal_surface_energy_J_per_m2": 1.63, "ceramic_surface_energy_mean_of_both_faces_J_per_m2": 3.34, "first_layer_above_highest_ceramic_atom_angstrom": 1.83, "first_layer_to_nearest_ceramic_atom": {"Au–W": {"least_angstrom": 2.58, "mean_angstrom": 2.78, "film_atoms": 5, "film_atoms_near_the_least": 4, "near_means_within_angstrom": 0.35}, "Au–C": {"least_angstrom": 2.17, "mean_angstrom": 2.81, "film_atoms": 5, "film_atoms_near_the_least": 1, "near_means_within_angstrom": 0.35}, "Cu–W": {"least_angstrom": 2.57, "mean_angstrom": 2.77, "film_atoms": 15, "film_atoms_near_the_least": 12, "near_means_within_angstrom": 0.35}, "Cu–C": {"least_angstrom": 1.98, "mean_angstrom": 2.48, "film_atoms": 15, "film_atoms_near_the_least": 8, "near_means_within_angstrom": 0.35}}, "in_the_top_angstrom_of_a_cell_of_the_bare_face": "4 C and 2 W", "area_angstrom2": 119.7, "film_principal_strains": [0.0604, -0.0562], "angle_as_laid_between_film_shortest_in_plane_bond_and_face_shortest_repeat_degrees": 0.0, "k_mesh": [5, 1, 1], "crystals": ["W₂C is indexed in Pbcn, with a = 4.710 Å, b = 6.064 Å, c = 5.195 Å, as DFT relaxed it. It started from the Materials Project's entry mp-2034, which PET-MAD relaxed first.", "Cu₃Au is indexed in Pm-3m, with a = 3.716 Å, as DFT relaxed it. It started from the Crystallography Open Database's entry 9013496, which PET-MAD relaxed first."], "structure_relaxed_by_PET_MAD": {"cell_angstrom": [[0.0, -5.195, 0.0], [23.036, 0.0, 0.0], [0.0, 0.0, 29.735]], "elements": ["W", "W", "W", "W", "W", "W", "C", "C", "C", "C", "C", "C", "C", "C", "C", "C", "C", "C", "W", "W", "W", "W", "W", "W", "W", "W", "W", "W", "W", "W", "W", "W", "W", "W", "W", "W", "W", "W", "W", "W", "W", "W", "C", "C", "C", "C", "C", "C", "C", "C", "C", "C", "C", "C", "W", "W", "W", "W", "W", "W", "W", "W", "W", "W", "W", "W", "W", "W", "W", "W", "W", "W", "W", "W", "W", "W", "W", "W", "C", "C", "C", "C", "C", "C", "C", "C", "C", "C", "C", "C", "W", "W", "W", "W", "W", "W", "W", "W", "W", "W", "W", "W", "W", "W", "W", "W", "W", "W", "Cu", "Cu", "Cu", "Cu", "Cu", "Cu", "Cu", "Cu", "Cu", "Cu", "Cu", "Cu", "Cu", "Cu", "Cu", "Au", "Au", "Au", "Au", "Au", "Cu", "Cu", "Cu", "Cu", "Cu", "Cu", "Cu", "Cu", "Cu", "Cu", "Cu", "Cu", "Cu", "Cu", "Cu", "Au", "Au", "Au", "Au", "Au", "Cu", "Cu", "Cu", "Cu", "Cu", "Cu", "Cu", "Cu", "Cu", "Cu", "Cu", "Cu", "Cu", "Cu", "Cu", "Au", "Au", "Au", "Au", "Au", "Cu", "Cu", "Cu", "Cu", "Cu", "Cu", "Cu", "Cu", "Cu", "Cu", "Cu", "Cu", "Cu", "Cu", "Cu", "Au", "Au", "Au", "Au", "Au"], "positions_angstrom": [[18.287, -2.1, 15.562], [2.917, -2.124, 15.559], [10.608, -2.103, 15.542], [22.121, -0.483, 15.574], [6.757, -0.531, 15.479], [14.464, -0.466, 15.529], [16.393, -1.237, 15.832], [1.017, -1.27, 15.723], [8.694, -1.29, 15.678], [20.228, -1.332, 15.666], [4.849, -1.374, 15.85], [12.607, -1.362, 15.798], [19.029, -3.903, 14.866], [3.657, -3.93, 14.894], [11.361, -3.914, 14.871], [22.851, -3.889, 14.854], [7.508, -3.907, 14.832], [15.193, -3.864, 14.828], [17.108, -4.724, 14.682], [1.729, -4.73, 14.695], [9.429, -4.74, 14.71], [20.944, -3.054, 14.686], [5.577, -3.083, 14.724], [13.268, -3.04, 14.631], [19.738, -0.364, 13.839], [4.376, -0.414, 13.914], [12.07, -0.402, 13.883], [15.928, -2.181, 13.894], [0.534, -2.207, 13.878], [8.216, -2.232, 13.847], [18.577, -2.996, 12.907], [3.219, -3.016, 12.928], [10.898, -3.013, 12.907], [22.4, -4.789, 12.906], [7.046, -4.793, 12.887], [14.74, -4.782, 12.894], [17.379, -0.395, 12.028], [2.025, -0.404, 12.04], [9.7, -0.406, 12.028], [21.221, -2.193, 12.026], [5.854, -2.201, 12.034], [13.545, -2.186, 12.026], [19.312, -1.274, 11.966], [3.95, -1.284, 11.999], [11.632, -1.279, 11.982], [15.479, -1.317, 11.985], [0.117, -1.316, 11.982], [7.792, -1.325, 11.967], [21.988, -3.895, 11.039], [6.622, -3.895, 11.033], [14.306, -3.892, 11.034], [18.147, -3.89, 11.04], [2.788, -3.895, 11.047], [10.468, -3.898, 11.04], [20.062, -4.757, 11.023], [4.697, -4.768, 11.047], [12.383, -4.762, 11.038], [16.222, -3.027, 11.034], [0.866, -3.029, 11.033], [8.544, -3.035, 11.018], [22.734, -0.422, 10.085], [7.377, -0.422, 10.085], [15.056, -0.422, 10.085], [18.895, -2.176, 10.085], [3.537, -2.176, 10.085], [11.216, -2.176, 10.085], [21.44, -3.032, 9.182], [6.082, -3.032, 9.182], [13.761, -3.032, 9.182], [17.6, -4.761, 9.183], [2.242, -4.761, 9.183], [9.921, -4.761, 9.183], [20.299, -0.327, 8.243], [4.942, -0.327, 8.243], [12.62, -0.327, 8.243], [16.46, -2.272, 8.242], [1.103, -2.272, 8.242], [8.781, -2.272, 8.242], [22.216, -1.285, 8.284], [6.859, -1.285, 8.284], [14.537, -1.285, 8.284], [18.377, -1.313, 8.284], [3.019, -1.313, 8.284], [10.698, -1.313, 8.284], [18.558, -4.058, 5.502], [3.2, -4.058, 5.502], [10.879, -4.058, 5.502], [22.396, -3.735, 5.5], [7.039, -3.735, 5.5], [14.718, -3.735, 5.5], [0.01, -4.768, 7.279], [7.689, -4.768, 7.279], [15.368, -4.768, 7.279], [19.208, -3.025, 7.279], [3.85, -3.025, 7.279], [11.529, -3.025, 7.279], [17.786, -0.471, 6.526], [2.428, -0.471, 6.526], [10.107, -0.471, 6.526], [21.626, -2.126, 6.526], [6.268, -2.126, 6.526], [13.947, -2.126, 6.526], [16.772, -3.071, 5.757], [1.415, -3.071, 5.757], [9.094, -3.071, 5.757], [20.613, -4.722, 5.756], [5.256, -4.722, 5.756], [12.934, -4.722, 5.756], [8.47, -0.78, 17.611], [3.911, -3.595, 17.8], [22.224, -1.932, 17.863], [17.443, -5.305, 17.403], [12.986, -2.94, 17.366], [10.651, -4.52, 17.416], [6.081, -2.178, 17.522], [24.419, -0.537, 17.529], [19.999, -3.423, 17.539], [15.402, -1.61, 17.71], [8.486, -3.394, 17.682], [3.925, -1.023, 17.725], [22.207, -4.547, 17.948], [17.652, -2.858, 18.007], [12.942, -0.459, 17.733], [10.716, -1.944, 18.123], [6.18, -4.69, 17.872], [24.479, -3.161, 17.769], [19.89, -0.807, 17.77], [15.179, -4.147, 17.846], [9.748, -3.154, 20.052], [5.22, -0.938, 19.952], [23.633, -4.124, 20.005], [19.048, -2.001, 19.96], [14.375, -0.029, 19.992], [12.156, -1.481, 20.075], [7.545, -4.641, 19.982], [2.906, -2.511, 19.9], [21.244, -0.542, 19.997], [16.592, -3.673, 20.042], [9.804, -0.479, 19.964], [5.216, -3.552, 19.983], [23.649, -1.531, 19.901], [18.918, -4.586, 19.734], [14.368, -2.588, 19.847], [12.1, -4.093, 19.74], [7.491, -2.033, 19.814], [2.888, 0.064, 19.826], [21.293, -3.142, 19.949], [16.719, -1.057, 19.899], [11.296, -0.233, 22.089], [6.688, -3.35, 22.089], [25.118, -1.272, 22.089], [20.51, -4.389, 22.089], [15.903, -2.311, 22.089], [8.992, -1.792, 22.089], [4.385, -4.909, 22.089], [22.814, -2.831, 22.089], [18.207, -0.752, 22.089], [13.599, -3.87, 22.089], [11.296, -2.831, 22.089], [6.688, -0.752, 22.089], [25.118, -3.87, 22.089], [20.51, -1.792, 22.089], [15.903, -4.909, 22.089], [8.992, -4.389, 22.089], [4.385, -2.311, 22.089], [22.814, -0.233, 22.089], [18.207, -3.35, 22.089], [13.599, -1.272, 22.089], [8.224, -0.579, 24.235], [3.617, -3.696, 24.235], [22.046, -1.618, 24.235], [17.439, -4.735, 24.235], [12.831, -2.657, 24.235], [10.528, -4.216, 24.235], [5.92, -2.138, 24.235], [24.35, -0.06, 24.235], [19.742, -3.177, 24.235], [15.135, -1.099, 24.235], [8.224, -3.177, 24.235], [3.617, -1.099, 24.235], [22.046, -4.216, 24.235], [17.439, -2.138, 24.235], [12.831, -0.06, 24.235], [10.528, -1.618, 24.235], [5.92, -4.735, 24.235], [24.35, -2.657, 24.235], [19.742, -0.579, 24.235], [15.135, -3.696, 24.235]]}, "structure_relaxed_by_DFT": {"cell_angstrom": [[0.0, -5.195, 0.0], [23.036, 0.0, 0.0], [0.0, 0.0, 29.735]], "elements": ["W", "W", "W", "W", "W", "W", "C", "C", "C", "C", "C", "C", "C", "C", "C", "C", "C", "C", "W", "W", "W", "W", "W", "W", "W", "W", "W", "W", "W", "W", "W", "W", "W", "W", "W", "W", "W", "W", "W", "W", "W", "W", "C", "C", "C", "C", "C", "C", "C", "C", "C", "C", "C", "C", "W", "W", "W", "W", "W", "W", "W", "W", "W", "W", "W", "W", "W", "W", "W", "W", "W", "W", "W", "W", "W", "W", "W", "W", "C", "C", "C", "C", "C", "C", "C", "C", "C", "C", "C", "C", "W", "W", "W", "W", "W", "W", "W", "W", "W", "W", "W", "W", "W", "W", "W", "W", "W", "W", "Cu", "Cu", "Cu", "Cu", "Cu", "Cu", "Cu", "Cu", "Cu", "Cu", "Cu", "Cu", "Cu", "Cu", "Cu", "Au", "Au", "Au", "Au", "Au", "Cu", "Cu", "Cu", "Cu", "Cu", "Cu", "Cu", "Cu", "Cu", "Cu", "Cu", "Cu", "Cu", "Cu", "Cu", "Au", "Au", "Au", "Au", "Au", "Cu", "Cu", "Cu", "Cu", "Cu", "Cu", "Cu", "Cu", "Cu", "Cu", "Cu", "Cu", "Cu", "Cu", "Cu", "Au", "Au", "Au", "Au", "Au", "Cu", "Cu", "Cu", "Cu", "Cu", "Cu", "Cu", "Cu", "Cu", "Cu", "Cu", "Cu", "Cu", "Cu", "Cu", "Au", "Au", "Au", "Au", "Au"], "positions_angstrom": [[18.334, -2.114, 15.569], [2.967, -2.14, 15.554], [10.671, -2.126, 15.524], [22.195, -0.465, 15.601], [6.814, -0.543, 15.472], [14.519, -0.47, 15.533], [16.439, -1.242, 15.829], [1.063, -1.276, 15.702], [8.745, -1.314, 15.682], [20.283, -1.331, 15.653], [4.897, -1.385, 15.845], [12.657, -1.38, 15.806], [19.062, -3.91, 14.862], [3.682, -3.938, 14.869], [11.378, -3.937, 14.848], [22.875, -3.883, 14.836], [7.538, -3.917, 14.813], [15.219, -3.872, 14.823], [17.124, -4.748, 14.634], [1.732, -4.747, 14.638], [9.438, -4.783, 14.656], [20.954, -3.031, 14.647], [5.594, -3.072, 14.685], [13.272, -3.05, 14.582], [19.783, -0.365, 13.817], [4.42, -0.412, 13.879], [12.109, -0.415, 13.846], [15.962, -2.202, 13.856], [0.577, -2.216, 13.832], [8.259, -2.247, 13.812], [18.62, -3.016, 12.896], [3.26, -3.036, 12.907], [10.942, -3.036, 12.889], [22.444, -4.78, 12.888], [7.089, -4.792, 12.872], [14.78, -4.777, 12.879], [17.398, -0.415, 12.002], [2.04, -0.416, 12.01], [9.715, -0.419, 12.005], [21.23, -2.188, 12.004], [5.872, -2.196, 12.009], [13.557, -2.183, 11.99], [19.32, -1.278, 11.951], [3.962, -1.289, 11.979], [11.64, -1.286, 11.96], [15.489, -1.325, 11.963], [0.122, -1.322, 11.953], [7.801, -1.334, 11.943], [21.993, -3.898, 11.031], [6.63, -3.899, 11.024], [14.316, -3.9, 11.027], [18.156, -3.895, 11.034], [2.797, -3.899, 11.035], [10.476, -3.903, 11.029], [20.068, -4.754, 11.019], [4.707, -4.766, 11.042], [12.39, -4.762, 11.033], [16.231, -3.037, 11.033], [0.871, -3.041, 11.03], [8.55, -3.048, 11.016], [22.734, -0.422, 10.085], [7.377, -0.422, 10.085], [15.056, -0.422, 10.085], [18.895, -2.176, 10.085], [3.537, -2.176, 10.085], [11.216, -2.176, 10.085], [21.44, -3.032, 9.182], [6.082, -3.032, 9.182], [13.761, -3.032, 9.182], [17.6, -4.761, 9.183], [2.242, -4.761, 9.183], [9.921, -4.761, 9.183], [20.299, -0.327, 8.243], [4.942, -0.327, 8.243], [12.62, -0.327, 8.243], [16.46, -2.272, 8.242], [1.103, -2.272, 8.242], [8.781, -2.272, 8.242], [22.216, -1.285, 8.284], [6.859, -1.285, 8.284], [14.537, -1.285, 8.284], [18.377, -1.313, 8.284], [3.019, -1.313, 8.284], [10.698, -1.313, 8.284], [18.558, -4.058, 5.502], [3.2, -4.058, 5.502], [10.879, -4.058, 5.502], [22.396, -3.735, 5.5], [7.039, -3.735, 5.5], [14.718, -3.735, 5.5], [0.01, -4.768, 7.279], [7.689, -4.768, 7.279], [15.368, -4.768, 7.279], [19.208, -3.025, 7.279], [3.85, -3.025, 7.279], [11.529, -3.025, 7.279], [17.786, -0.471, 6.526], [2.428, -0.471, 6.526], [10.107, -0.471, 6.526], [21.626, -2.126, 6.526], [6.268, -2.126, 6.526], [13.947, -2.126, 6.526], [16.772, -3.071, 5.757], [1.415, -3.071, 5.757], [9.094, -3.071, 5.757], [20.613, -4.722, 5.756], [5.256, -4.722, 5.756], [12.934, -4.722, 5.756], [8.496, -0.737, 17.599], [3.918, -3.596, 17.747], [22.243, -1.986, 17.827], [17.499, -5.192, 17.367], [12.988, -2.914, 17.281], [10.676, -4.457, 17.302], [6.093, -2.174, 17.481], [24.453, -0.614, 17.532], [19.984, -3.515, 17.499], [15.432, -1.545, 17.706], [8.479, -3.348, 17.613], [3.943, -1.021, 17.703], [22.215, -4.62, 17.956], [17.688, -2.755, 18.007], [12.968, -0.42, 17.697], [10.727, -1.893, 18.094], [6.187, -4.691, 17.85], [24.481, -3.241, 17.718], [19.896, -0.892, 17.747], [15.205, -4.085, 17.785], [9.746, -3.132, 19.99], [5.214, -0.927, 19.909], [23.631, -4.099, 19.975], [19.056, -1.972, 19.949], [14.382, 0.01, 19.924], [12.167, -1.43, 20.016], [7.556, -4.617, 19.931], [2.895, -2.502, 19.834], [21.235, -0.55, 19.96], [16.588, -3.656, 19.978], [9.808, -0.464, 19.934], [5.211, -3.532, 19.927], [23.636, -1.522, 19.863], [18.922, -4.573, 19.694], [14.376, -2.554, 19.809], [12.107, -4.039, 19.678], [7.484, -2.015, 19.772], [2.883, 0.075, 19.787], [21.277, -3.148, 19.891], [16.725, -1.031, 19.863], [11.285, -0.222, 22.021], [6.678, -3.339, 22.021], [25.107, -1.261, 22.021], [20.499, -4.378, 22.021], [15.892, -2.3, 22.021], [8.981, -1.781, 22.021], [4.374, -4.898, 22.021], [22.803, -2.82, 22.021], [18.196, -0.742, 22.021], [13.588, -3.859, 22.021], [11.285, -2.82, 22.021], [6.678, -0.742, 22.021], [25.107, -3.859, 22.021], [20.499, -1.781, 22.021], [15.892, -4.898, 22.021], [8.981, -4.378, 22.021], [4.374, -2.3, 22.021], [22.803, -0.222, 22.021], [18.196, -3.34, 22.021], [13.588, -1.261, 22.021], [8.213, -0.569, 24.166], [3.606, -3.686, 24.166], [22.035, -1.608, 24.166], [17.428, -4.725, 24.166], [12.821, -2.647, 24.166], [10.517, -4.205, 24.166], [5.91, -2.127, 24.166], [24.339, -0.049, 24.166], [19.732, -3.166, 24.166], [15.124, -1.088, 24.166], [8.213, -3.166, 24.166], [3.606, -1.088, 24.166], [22.035, -4.205, 24.166], [17.428, -2.127, 24.166], [12.821, -0.049, 24.166], [10.517, -1.608, 24.166], [5.91, -4.725, 24.166], [24.339, -2.647, 24.166], [19.732, -0.569, 24.166], [15.124, -3.686, 24.166]]}, "run_times": ["search of a film's placings with PET-MAD (188 atoms): 230 s on 16 vCPUs (AMD EPYC).", "r²SCAN+rVV10 relaxation of a slab, 5 runs (80 to 188 atoms): 228 to 818 s each on 16 vCPUs (AMD EPYC, Intel Xeon)."]}